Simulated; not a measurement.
{"formula": "CsCeS2Cl", "space_group": "P2_1/m", "property": "Bader charges", "method": {"name": "r²SCAN+rVV10, with Bader's analysis of the density", "program": "our DFT code", "known_error": "In our tests on over 100 crystals, our DFT code's and VASP's mean charges of an element differed by 0.01 e in the median, and by about 0.3 e at most, in perchlorates, where our DFT code's match a calculation with all the electrons."}, "notes": ["Sites are numbered by element in the order of the structure's list, and are given only where an element's atoms differ by 0.05 e or more.", "A Bader charge is not an oxidation state: in a salt it's usually smaller, and in an alloy it also counts how the atoms share the space.", "Our own script averages the atoms' charges, and gives any maximum of the density on a bond between two like atoms of a non-metal or metalloid to those atoms.", "The remaining notes are on the crystal's structure and ground state.", "The gap in r²SCAN+rVV10 is typically 20 to 30% too narrow, by our tests."], "caution": "The crystal's structure or ground state is in some doubt; see the notes after the results.", "structure": {"cell": {"a": 8.644, "b": 4.109, "c": 9.373, "beta": 98.68}, "sites": [["Cs", "2e", 0.1663, 0.25, 0.2878], ["Ce", "2e", 0.672, 0.25, 0.1373], ["S", "2e", 0.1444, 0.25, 0.9027], ["S", "2e", 0.54, 0.25, 0.8477], ["Cl", "2e", 0.7798, 0.25, 0.4198]], "relaxed_in": "r²SCAN+rVV10", "starting_structure": "a calculated one from the Alexandria database"}, "values": {"mean_charges_e": {"Cs": 0.84, "Ce": 2.0, "S": -1.06, "Cl": -0.72}, "charges_of_unlike_sites_e": {"S1": -1.03, "S2": -1.09}, "mean_basin_volumes_Å3": {"Cs": 37.0, "Ce": 18.6, "S": 32.9, "Cl": 36.3}}, "ground_state": {"method": "r²SCAN+rVV10", "program": "our DFT code", "energy_above_hull_meV_per_atom": 113, "magnetic_order": "none"}, "notes_on_the_results": {"notes": ["The basins leave out 4% of the cell, where the density is under 0.001 electrons per bohr³.", "The remaining notes are on the crystal's structure and ground state.", "The crystal's relaxation moved far from the starting structure."]}, "run_times": {"this_property": ["Our DFT code, r²SCAN+rVV10 single point with Bader charges (10 atoms, 120 k-points): 38 s on 16 vCPUs (Intel Xeon)."]}}